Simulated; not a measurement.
{"formula": "Mg2GeSe4", "space_group": "I-42m", "property": "orbital make-up of the electronic states", "method": {"name": "r²SCAN+rVV10, with Löwdin's projections of the states", "program": "our DFT code", "known_error": "In our tests on 61 crystals, our DFT code and VASP agreed within 0.05 eV on a centre and 1 point on a share nine times in ten, but another choice of orbitals often changes a share by 10 to 60% of itself, and typically moves a centre by 0.1 eV, or by 0.3 for an early metal's d and 0.7 for a metal's p."}, "notes": ["Our DFT code projects the states on free atoms' orbitals, made orthogonal by Löwdin's method, and our own script averages over energy, so counts and shares are approximate.", "A shell's centre is the mean energy of the middle 80% of its filled states, over all its element's atoms, and its marks are the means around their 10% and 90% points. Its count includes its share of the bonds, so a formally empty shell has one too.", "Energies are from the valence-band top, and states are counted down to −17 eV. A shell may have gaps between its marks, so its centre is a mean and needn't be a level. Weight in a distant band can pull a mark far out, and the centre too.", "The shares of the highest filled and the lowest empty state are means over any states that are degenerate with them. Those within 0.3 eV can differ, since a flatter band nearby can outweigh that state.", "The rest of the states lies in shells that aren't named, such as most elements' outer s, or in no orbital, as between the atoms. Most metals' empty p shells aren't projected on, so their neighbours' counts and shares take in part of that weight.", "These states are calculated without spin–orbit coupling, which would split Se 4p.", "The remaining notes are on the crystal's structure and ground state.", "The gap in r²SCAN+rVV10 is typically 20 to 30% too narrow, by our tests."], "caution": "The crystal's structure or ground state is in some doubt; see the notes after the results.", "structure": {"cell": {"a": 6.124, "c": 10.111}, "sites": [["Mg", "4d", 0, 0.5, 0.25], ["Ge", "2a", 0, 0, 0], ["Se", "8i", 0.2382, 0.2382, 0.113]], "relaxed_in": "r²SCAN+rVV10", "starting_structure": "a calculated one from the Alexandria database"}, "values": {"filled_shells": {"Ge 4s": {"electrons_per_atom": 1.3, "centre_eV": -9.14, "lower_mark_eV": -13.3, "upper_mark_eV": -7.0}, "Ge 4p": {"electrons_per_atom": 2.3, "centre_eV": null, "lower_mark_eV": null, "upper_mark_eV": -2.1}, "Se 4p": {"electrons_per_atom": 4.9, "centre_eV": -1.71, "lower_mark_eV": -4.1, "upper_mark_eV": -0.3}}, "shares_within_0.3_eV_of_the_valence_band_top_percent": {"Se 4p": 97, "the rest": 3}, "shares_within_0.3_eV_of_the_conduction_band_bottom_percent": {"Se 4p": 56, "Ge 4s": 30, "Ge 4p": 1, "the rest": 13}, "shares_of_the_highest_filled_state_percent": {"Se 4p": 98, "the rest": 2}, "shares_of_the_lowest_empty_state_percent": {"Se 4p": 56, "Ge 4s": 30, "the rest": 15}}, "ground_state": {"method": "r²SCAN+rVV10", "program": "our DFT code", "energy_above_hull_meV_per_atom": 58, "magnetic_order": "none"}, "notes_on_the_results": {"notes": ["Part of Ge 4p lies far down, among the s bands, which pull its lower mark down to −12.1 eV, and can pull its centre too, which comes out at −5.19 eV, so neither is given as a value.", "The remaining notes are on the crystal's structure and ground state.", "The crystal lies 58 meV per atom above another structure of this formula, one from the Materials Project in space group Pnma."]}, "run_times": {"this_property": ["Our DFT code, r²SCAN+rVV10 single point with density of states (7 atoms, 5×5×5 k-mesh, 11×11×11 k-mesh for the density of states): 17 s on 16 vCPUs (AMD EPYC)."]}}